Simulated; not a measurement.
{"formula": "MgAl2Te3Se", "space_group": "P1", "property": "quasiparticle band gap", "method": {"name": "G₀W₀ from r²SCAN, without phonons or spin–orbit coupling, but for the values that name the coupling", "program": "dft", "known_error": "In our tests on 16 semiconductors with heavy atoms, none an oxide, G₀W₀ from r²SCAN missed the measured band gap by 0.2 eV on average without spin–orbit coupling, and by 0.13 with it."}, "notes": ["For the gap with spin–orbit coupling, each band edge is moved as the coupling moves it in r²SCAN.", "Excitons absorb light below this gap: by some tens of meV in a covalent semiconductor, by up to several tenths of an eV in an oxide, and by 1 to 4 eV where molecular ions or separate groups, such as NO₂⁻ or VO₄³⁻, hold them.", "The DFT code gives the quasiparticle levels, and our own scripts extrapolate them in plane waves and k-points and interpolate them onto a denser mesh of k-points.", "Coordinates of k are in the reciprocal axes of the conventional cell."], "caution": "Some of these results are doubtful; see the notes after them.", "values": {"band_gap_eV": 3.53, "gap_type": "indirect, but nearly direct", "valence_top_at": "near k = (0.28, −0.05, 0.16)", "conduction_bottom_at": "Γ", "least_direct_gap_eV": 3.58, "least_direct_gap_at": "Γ", "numerical_error_eV": 0.06, "quasiparticle_weight_at_valence_top": 0.78, "quasiparticle_weight_at_conduction_bottom": 0.81, "gap_between_the_same_states_in_r²SCAN_eV": 2.61, "gap_between_the_same_states_with_bare_exchange_eV": 8.0, "band_gap_with_spin_orbit_eV": 3.36, "gap_type_with_spin_orbit": "direct", "valence_top_with_spin_orbit_at": "Γ", "least_direct_gap_with_spin_orbit_eV": 3.36}, "structure": {"cell": {"a": 6.065, "b": 6.126, "c": 7.12, "alpha": 115.15, "beta": 113.92, "gamma": 90.99}, "sites": [["Mg", "1a", 0, 0, 0], ["Al", "1a", 0.5259, 0.5261, 0.0039], ["Al", "1a", 0.7603, 0.286, 0.5198], ["Te", "1a", 0.1463, 0.1438, 0.7357], ["Te", "1a", 0.4037, 0.8854, 0.2825], ["Te", "1a", 0.9043, 0.4293, 0.2813], ["Se", "1a", 0.6249, 0.6222, 0.7473]], "relaxed_in": "r²SCAN+rVV10", "starting_structure": "a calculated one from the Open Quantum Materials Database"}, "ground_state": {"method": "r²SCAN+rVV10", "program": "dft", "energy_above_hull_meV_per_atom": 10, "band_gap_eV": 2.56, "band_gap_with_spin_orbit_eV": 2.37, "magnetic_order": "none"}, "notes_on_the_results": {"notes": ["G₀W₀ starts from r²SCAN without rVV10, whose gap on this structure is 2.61 eV.", "Other k-points, in another valley or along a flat band, lie so near an edge in energy that whether the gap is direct is too close to tell. Taken at face value, the valence band is 0.01 eV lower at a point near k = (0.04, −0.26, 0.35) than at a point near k = (0.28, −0.05, 0.16).", "On 36 k-points, with the screening and the empty bands cut off at 100 eV, G₀W₀'s gap is an unconverged 3.32 eV. Extrapolating the mesh, from 16 and 36 points, changes that by +0.02 eV. Extrapolating the basis, by runs with harder PAW files and cutoffs of up to 260 eV on a coarser mesh, and by a remainder that is fitted to higher cutoffs in small cells, changes it by +0.18 eV. An edge lies between the mesh's points, where the correction is interpolated. The numerical error is about ±0.06 eV, mostly from the basis."]}, "run_times": {"this_property": ["G₀W₀@r²SCAN quasiparticle energies with their ground state, 4 runs (7 atoms): from 13 s (4 k-points, 524 bands, 100 eV screening cutoff) to 3.7 min (16 k-points, 524 bands, 100 eV screening cutoff) on 4 vCPUs (Intel Xeon), summing to 5.1 min.", "G₀W₀@r²SCAN quasiparticle energies with their ground state, 2 runs (7 atoms): 33 s (36 k-points, 524 bands, 100 eV screening cutoff) and 61 s (4 k-points, 2,076 bands, 260 eV screening cutoff) on 16 vCPUs (Intel Xeon).", "r²SCAN+rVV10 single point with band energies, 2 runs (7 atoms, 48 k-points): 16 s (bands at 20 k-points) and 48 s (bands at 2 k-points) on 4 vCPUs (Intel Xeon).", "r²SCAN single point, 2 runs (7 atoms): 12 s (48 k-points) and 35 s (180 k-points) on 4 vCPUs (AMD EPYC).", "r²SCAN single point with band energies (7 atoms, 48 k-points, bands at 197 k-points): 13 s on 16 vCPUs (AMD EPYC).", "r²SCAN single point with band energies, 2 runs (7 atoms, 48 k-points): 18 s (bands at 30 k-points) and 23 s (bands at 82 k-points) on 4 vCPUs (AMD EPYC).", "r²SCAN+SOC single point with band energies (7 atoms, 48 k-points, with a search for the band edges over many further k-points): 21 s on 16 vCPUs (Intel Xeon).", "r²SCAN single point with band energies (7 atoms, 48 k-points, bands at 2 k-points): 13 s on 4 vCPUs (Intel Xeon).", "Together these used 65 vCPU-minutes."]}}